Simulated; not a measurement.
{"formula": "Mg2Si", "space_group": "Fm-3m", "property": "the gap and the moments in a hybrid functional", "method": {"name": "a hybrid functional, starting from the crystal as relaxed in r²SCAN", "program": "dft", "settings": {"hybrid": "r2SCAN0"}, "run_in": "r²SCAN0", "as_run": ["The DFT code calculated the crystal as relaxed in r²SCAN, with no atom moved, in r²SCAN0, which has 25% exact exchange at every range, with the rest of exchange and correlation from r²SCAN."], "in_general": "Bands and any moments are made self-consistent in the hybrid from the ground state's magnetic order, with atoms held and without spin–orbit coupling. The less a crystal screens, the more exact exchange it needs. In our tests against 125 nonmagnetic solids' measured gaps, HSE06 was mostly nearer where PBE0 gave under 5 eV, which averaged 0.5 too wide. PBE0 was nearer above. Beyond 6.5 eV both fell short. The DFT code gives the levels and the moments, and our own scripts find the band edges among them."}, "notes": ["The DFT code calculated the crystal as relaxed in r²SCAN, with no atom moved, in r²SCAN0, which has 25% exact exchange at every range, with the rest of exchange and correlation from r²SCAN."], "structure": {"cell": {"a": 6.338}, "sites": [["Mg", "8c", 0.25, 0.25, 0.25], ["Si", "4a", 0, 0, 0]], "relaxed_in": "r²SCAN", "starting_structure": "a measured one from the Crystallography Open Database"}, "values": {"band_gap_by_r²SCAN0_in_eV": 1.3}, "notes_on_the_results": {"notes": ["Band gap (r²SCAN0): 1.30 eV, indirect, from Γ to X. The least direct gap is 3.45 eV, at Γ. r²SCAN's own gap is 0.44 eV, and its least direct gap is 2.48 eV."]}, "run_times": {"this_calculation": ["r²SCAN0 single point (3 atoms, 6×6×6 k-mesh): 3 s on 16 vCPUs (Intel Xeon).", "r²SCAN0 single point with band energies (3 atoms, 6×6×6 k-mesh, bands at 1 k-point): 14 s on 16 vCPUs (Intel Xeon).", "Together these used 4.5 vCPU-minutes."]}}